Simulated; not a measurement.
{"formula": "Y4Ge2C", "space_group": "Cmce", "property": "orbital make-up of the electronic states", "method": {"name": "r²SCAN, with Löwdin's projections of the states", "program": "our DFT code", "known_error": "In our tests on 61 crystals, our DFT code and VASP agreed within 0.05 eV on a centre and 1 point on a share nine times in ten, but another choice of orbitals often changes a share by 10 to 60% of itself, and typically moves a centre by 0.1 eV, or by 0.3 for an early metal's d and 0.7 for a metal's p."}, "notes": ["Our DFT code projects the states on free atoms' orbitals, made orthogonal by Löwdin's method, and our own script averages over energy, so counts and shares are approximate.", "A shell's centre is the mean energy of the middle 80% of its filled states, over all its element's atoms, and its marks are the means around their 10% and 90% points. Its count includes its share of the bonds, so a formally empty shell has one too.", "Energies are from the Fermi level, and states are counted down to −17 eV. A shell may have gaps between its marks, so its centre is a mean and needn't be a level. Weight in a distant band can pull a mark far out, and the centre too.", "Densities of states are of both spins, and are converged to about 5%, except beside narrow peaks and in dips. Those at the Fermi level are averaged over about 0.1 eV, so beside a steep edge they take in its tail.", "The rest of the states lies in shells that aren't named, such as most elements' outer s, or in no orbital, as between the atoms. Most metals' empty p shells aren't projected on, so their neighbours' counts and shares take in part of that weight.", "The d shell of Y is wide enough to take in part of the neighbours' states, so its weight in the filled states and at the Fermi level can be too high."], "caution": "The crystal's structure or ground state is in some doubt; see the notes after the results.", "values": {"filled_shells": {"Y 4d": {"electrons_per_atom": 1.9, "centre_eV": null, "lower_mark_eV": null, "upper_mark_eV": -0.9}, "Ge 4s": {"electrons_per_atom": 1.4, "centre_eV": -8.09, "lower_mark_eV": -8.4, "upper_mark_eV": -7.3}, "Ge 4p": {"electrons_per_atom": 3.4, "centre_eV": -1.82, "lower_mark_eV": -3.2, "upper_mark_eV": -0.9}, "C 2p": {"electrons_per_atom": 3.3, "centre_eV": -2.19, "lower_mark_eV": -3.5, "upper_mark_eV": -1.0}}, "states_at_the_fermi_level_per_eV_per_atom": 0.053, "mean_states_per_eV_per_atom_in_ranges_from_the_fermi_level": {"−1.5 to 0 eV": 0.51, "−0.3 to 0 eV": 0.073, "0 to 0.3 eV": 0.077, "0 to 1.5 eV": 0.5}, "shares_at_the_fermi_level_percent": {"Y 4d": 70, "Ge 4p": 17, "C 2p": 8, "Ge 4s": 1, "the rest": 4}, "states_at_the_fermi_level_per_eV_per_atom_of_its_element": {"Y 4d": 0.065, "Ge 4s": 0.001, "Ge 4p": 0.032, "C 2p": 0.03}}, "structure": {"cell": {"a": 6.584, "b": 14.948, "c": 6.798}, "sites": [["Y", "8e", 0.25, 0.0128, 0.25], ["Y", "8f", 0, 0.1691, 0.9512], ["Ge", "8f", 0, 0.1366, 0.5198], ["C", "4a", 0, 0, 0]], "relaxed_in": "r²SCAN", "starting_structure": "a calculated one from the Alexandria database"}, "ground_state": {"method": "r²SCAN", "program": "our DFT code", "energy_above_hull_meV_per_atom": 31, "magnetic_order": "none"}, "notes_on_the_results": {"notes": ["Part of Y 4d lies far down, among the s bands, which pull its lower mark down to −7.6 eV, and can pull its centre too, which comes out at −2.43 eV, so neither is given as a value.", "Within 1.5 eV of the Fermi level the density of states, per eV and atom and averaged over about 0.1 eV, is highest (1.32) at the lower end of that range. Within 1.5 eV of the Fermi level it is lowest (0.043) at +0.05 eV.", "The remaining notes are on the crystal's structure and ground state.", "The ground state's bands, in r²SCAN, touch or overlap only slightly, and that functional can close a real gap."]}, "run_times": {"this_property": ["Our DFT code, r²SCAN single point with density of states (14 atoms, 6×6×6 k-mesh, 1,210-point k-mesh for the density of states): 45 s on 16 vCPUs (AMD EPYC)."]}}